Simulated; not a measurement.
{"guest": "Zn", "face": "C49-TiSi₂(021)", "about": "Zn in place of Ti, from the face inwards. That bears on whether it gathers at the face of a growing film of TiSi2, or is buried in it. The face was cut from the crystal with a = 3.54, b = 13.59, c = 3.57 Å, with Si outermost. By rev-vdW-DF2's static energies this ending would take up more Si even at the film's Si-poor limit, so the real face would probably be partly covered.", "method": "Plane-wave PAW DFT in VASP 6.6.1, with its usual datasets at 450 eV. rev-vdW-DF2 made the structures, from the proposals of the learned potential PET-MAD. RPBE, BEEF-vdW and r²SCAN+rVV10 are single points on those, with all lengths scaled to each one's own lattice. The face is an ideal one, in a small cell with no other defect, and energies are electronic unless they say otherwise. The slab is Ti24Si48, 11.8 Å thick with its lowest 24 atoms held, in a cell of 0.81 nm² by 25.3 Å. Its k-mesh is 2×2 shifted for structures and 4×4 shifted for energies, which are extrapolated from a Gaussian smearing of 0.2 eV, and have a dipole correction. The slab's runs have no spin, and each state was tested for a magnet from one start in rev-vdW-DF2. Against rev-vdW-DF2's, lengths are +0.8% in RPBE, -0.1% in BEEF-vdW, -0.4% in r²SCAN+rVV10. The guest is counted from solid Zn, and the atom that it replaces from solid Ti, which needn't be in equilibrium with this compound.", "search": "One Ti atom was replaced in each of 4 of its planes. At each site, PET-MAD relaxed 32 starts up to 1.5 Å off the site, and DFT the lowest one or two that stayed within 2.4 Å of it and left the other atoms on theirs. Any structure in which whole planes of the film had slid was set aside, even if lower, since these values are for the unfaulted film. The guest may be lower between the atoms, on top of the face, or where a neighbour has filled the site, none of which is sought here, and nor is any barrier.", "known_errors": ["Our check against measurements, mostly quoted ones, had only lone atoms in pure metals, with no halogen and only two on a lattice site. It added the interstitials' zero-point energies. For the deepest H's energy against the enthalpy of solution in the bulk, in 14 cases (H), rev-vdW-DF2 was off by a mean 0.11 eV (24% of their mean size), and by 21% in the changes between them, which met our mark. The first figure is 42% in RPBE, 52% in BEEF-vdW and 23% in r²SCAN+rVV10. For the face's state against the deepest, beside the enthalpy of segregation, in 15 cases (C, S, Si and H), rev-vdW-DF2 was off by a mean 0.29 eV (23% of their mean size), and by 56% in the changes between them, which missed our mark. The first figure is 25% in RPBE, 25% in BEEF-vdW and 30% in r²SCAN+rVV10. Those on a lattice site were off by 0.70 eV (50%) and 0.75 eV (79%), against measurements that we had marked beforehand as weak.", "In random samples, the differences between a case's states and tops moved by a mean 0.01 eV (1% of their mean size) and at most 0.10 eV, in 174 cases, with two more k-points each way in rev-vdW-DF2. Lone atoms' formation energies then moved by a mean 0.01 eV (1% of their mean size) and at most 0.14 eV, in 171 cases. The Bader charges' grid wasn't tested.", "Our DFT code, a second code with its own datasets, differed on the energies between states and tops by a mean 0.02 eV (1% of their mean size) and at most 0.14 eV, in 122 cases, and in r²SCAN+rVV10 by a mean 0.02 eV (1% of their mean size) and at most 0.15 eV, in 122 cases. It didn't repeat the formation energies.", "On lattice sites, a larger slab moved those differences in rev-vdW-DF2 by a mean 0.11 eV (13% of their mean size) and at most 0.53 eV, in 18 cases, and the formation energies by a mean 0.09 eV (5% of their mean size) and at most 0.59 eV, in 20 cases.", "Between the atoms, a larger slab moved those differences in rev-vdW-DF2 by a mean 0.08 eV (4% of their mean size) and at most 0.37 eV, in 9 cases, and the formation energies by a mean 0.05 eV (4% of their mean size) and at most 0.20 eV, in 9 cases.", "With three times the starts, on the same potential, 1 of 119 states and 1 of 15 tops were new or over 0.05 eV lower."], "sites": [{"site_under_the_outermost_atoms_Å": 1.0, "the_guest_lies": "beside or over the vacancy, rather than in it", "formation_energy_eV": {"rev-vdW-DF2": 2.13, "RPBE": 2.06, "BEEF-vdW": 2.1, "r²SCAN+rVV10": 2.42, "range": "0.36 eV, 17% of their mean size", "signs": "agree"}, "in_rev-vdW-DF2": {"move_off_the_site_Å": 1.99, "height_over_the_clean_face's_outermost_atoms_Å": 0.41, "nearest_neighbours_Å": {"Si": [2.41, 2.47, 2.72], "Ti": [2.85]}, "bader_charge_e": 0.16, "largest_move_of_a_film_atom_Å": 0.2, "it_and_its_neighbours_Å": "Zn 0.00 0.00 0.41; Si -2.28 0.20 -0.32; Si 2.25 -0.96 0.03; Si -0.64 1.18 -1.96; Ti 1.91 1.53 -1.06"}}, {"site_under_the_outermost_atoms_Å": 1.3, "the_guest_lies": "beside or over the vacancy, rather than in it", "formation_energy_eV": {"rev-vdW-DF2": 2.38, "RPBE": 2.27, "BEEF-vdW": 2.38, "r²SCAN+rVV10": 2.65, "range": "0.38 eV, 16% of their mean size", "signs": "agree"}, "in_rev-vdW-DF2": {"move_off_the_site_Å": 1.33, "height_over_the_clean_face's_outermost_atoms_Å": 0.02, "nearest_neighbours_Å": {"Si": [2.52, 2.53, 2.63, 2.64]}, "bader_charge_e": 0.21, "largest_move_of_a_film_atom_Å": 0.3, "it_and_its_neighbours_Å": "Zn 0.00 0.00 0.02; Si -0.08 2.52 0.10; Si -2.39 -0.84 0.10; Si 2.58 0.34 -0.35; Si 0.57 -2.55 -0.35"}}, {"site_under_the_outermost_atoms_Å": 4.2, "the_guest_lies": "in the site", "formation_energy_eV": {"rev-vdW-DF2": 4.01, "RPBE": 3.88, "BEEF-vdW": 4.04, "r²SCAN+rVV10": 4.29, "range": "0.41 eV, 10% of their mean size", "signs": "agree"}, "in_rev-vdW-DF2": {"move_off_the_site_Å": 0.39, "height_over_the_clean_face's_outermost_atoms_Å": -3.84, "nearest_neighbours_Å": {"Si": [2.46, 2.46, 2.55, 2.73, 2.73, 2.78, 2.78, 2.9, 2.93, 2.94]}, "bader_charge_e": 0.27, "largest_move_of_a_film_atom_Å": 0.13, "it_and_its_neighbours_Å": "Zn 0.00 0.00 -3.84; Si -1.10 -1.50 -2.23; Si 1.02 1.56 -2.23; Si -2.07 1.43 -3.44; Si -2.36 -0.56 -5.09; Si -0.31 2.40 -5.09; Si 0.25 -2.27 -5.43; Si 2.21 0.57 -5.43; Si -0.59 0.41 -6.65; Si 0.79 -2.72 -3.09; Si 2.83 0.22 -3.09"}}, {"site_under_the_outermost_atoms_Å": 4.5, "outcome": "No minimum was found with the guest on that site. DFT's starts ended 2 with one of the film's atoms moved by over 1.5 Å."}], "run_times": ["rev-vdW-DF2 single points on a crystal at several volumes in VASP, 3 runs (2 to 6 atoms): 471 to 1,139 s each on 16 vCPUs (AMD EPYC).", "RPBE single points on a crystal at several volumes in VASP, 3 runs (2 to 6 atoms): 47 to 303 s each on 16 vCPUs (AMD EPYC, Intel Xeon).", "BEEF-vdW single points on a crystal at several volumes in VASP, 3 runs (2 to 6 atoms): 263 to 1,017 s each on 16 vCPUs (AMD EPYC, Intel Xeon).", "r²SCAN+rVV10 single points on a crystal at several volumes in VASP, 3 runs (2 to 6 atoms): 160 to 1,072 s each on 16 vCPUs (AMD EPYC).", "a search with the learned potential PET-MAD, 5 runs (72 atoms): 45 to 92 s each on 16 vCPUs (AMD EPYC, Intel Xeon).", "rev-vdW-DF2 relaxation of a slab in VASP, with the learned potential PET-MAD choosing the steps, 8 runs (72 atoms): 470 to 1,761 s each on 16 vCPUs (AMD EPYC, Intel Xeon).", "rev-vdW-DF2 single point on a slab in VASP, with Bader's charges by critic2, 5 runs (72 atoms): 879 to 1,294 s each on 16 vCPUs (AMD EPYC, Intel Xeon).", "RPBE, BEEF-vdW and r²SCAN+rVV10 single points on a slab in VASP, 4 runs (72 atoms): 3,693 to 9,921 s each on 16 vCPUs (AMD EPYC).", "rev-vdW-DF2 test for spin in VASP, 4 runs (72 atoms): 773 to 1,049 s each on 16 vCPUs (AMD EPYC, Intel Xeon)."]}